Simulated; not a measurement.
{"formula": "CsCuTcBr6", "space_group": "P312", "property": "Bader charges", "method": {"name": "r²SCAN+rVV10, with Bader's analysis of the density", "program": "our DFT code", "known_error": "In our tests on over 100 crystals, our DFT code's and VASP's mean charges of an element differed by 0.01 e in the median, and by about 0.3 e at most, in perchlorates, where our DFT code's match a calculation with all the electrons."}, "notes": ["A Bader charge is not an oxidation state: in a salt it's usually smaller, and in an alloy it also counts how the atoms share the space.", "Our own script averages the atoms' charges, and gives any maximum of the density on a bond between two like atoms of a non-metal or metalloid to those atoms.", "The remaining notes are on the crystal's structure and ground state.", "r²SCAN binds monovalent Cu in halides too weakly against divalent Cu and the metal, by 0.3 to 0.5 eV for each Cu atom in our tests against measurement. So it makes the real CuCl, CuBr and CuI unstable, and halides with less Cu too stable.", "Without a U, the gap in r²SCAN+rVV10 of a compound with moments on an open d shell can be several times too narrow.", "r²SCAN+rVV10 can choose the wrong magnetic order, or give one to a crystal that really has none."], "values": {"mean_charges_e": {"Cs": 0.87, "Cu": 0.67, "Tc": 1.39, "Br": -0.49}, "mean_basin_volumes_Å3": {"Cs": 39.3, "Cu": 12.5, "Tc": 14.0, "Br": 35.1}}, "structure": {"cell": {"a": 6.638, "c": 8.143}, "sites": [["Cs", "1a", 0, 0, 0], ["Cu", "1d", "1/3", "2/3", 0.5], ["Tc", "1f", "2/3", "1/3", 0.5], ["Br", "6l", 0.3665, 0.0118, 0.677]], "relaxed_in": "r²SCAN+rVV10", "starting_structure": "a calculated one from the Alexandria database"}, "ground_state": {"method": "r²SCAN+rVV10", "program": "our DFT code", "energy_above_hull_meV_per_atom": 92, "magnetic_order": "antiferromagnetic"}, "notes_on_the_results": {"notes": ["The basins leave out 11% of the cell, where the density is under 0.001 electrons per bohr³."]}, "run_times": {"this_property": ["Our DFT code, r²SCAN+rVV10 single point with Bader charges (18 atoms, 96 k-points, spin-polarised): 2.5 min on 16 vCPUs (Intel Xeon)."]}}